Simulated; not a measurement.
{"formula": "RuBrCl5", "space_group": "C2/c", "property": "band gap", "method": {"name": "HSE06, without phonons or spin–orbit coupling", "program": "dft", "known_error": "In our one test on a magnet of a 4d or 5d metal HSE06's gap was about 2 eV wider than the measured one, and in 44 magnetic insulators of 3d metals it missed by 0.7 eV on average."}, "notes": ["Whether the gap is direct is judged in the zone of the magnetic cell, which is twice as large as the crystal's primitive cell and folds its bands.", "The remaining notes are on the crystal's structure and ground state.", "r²SCAN+rVV10 can choose the wrong magnetic order, or give one to a crystal that really has none."], "caution": "The crystal's structure or ground state is in some doubt; see the notes after the results.", "structure": {"cell": {"a": 11.275, "b": 7.883, "c": 8.486, "beta": 109.84}, "sites": [["Ru", "4a", 0, 0, 0], ["Br", "4b", 0, 0.5, 0], ["Cl", "4e", 0, 0.1375, 0.25], ["Cl", "8f", 0.0961, 0.2469, 0.9446], ["Cl", "8f", 0.1949, 0.105, 0.6329]], "relaxed_in": "r²SCAN+rVV10", "starting_structure": "a calculated one from the Alexandria database"}, "values": {"band_gap_eV": 1.91, "gap_type": "indirect, but nearly direct", "least_direct_gap_eV": 1.93}, "ground_state": {"method": "r²SCAN+rVV10", "program": "dft", "energy_above_hull_meV_per_atom": 17, "band_gap_eV": 0.77, "magnetic_order": "antiferromagnetic"}, "notes_on_the_results": {"notes": ["The remaining notes are on the crystal's structure and ground state.", "The ground state leaves out spin–orbit coupling, which is strong on Ru, and can change or remove the moments, and with them the order and any gap."]}, "run_times": {"this_property": ["HSE06 single point with band energies (28 atoms, 12 k-points, bands at 8 k-points, spin-polarised): 2.2 min on 32 vCPUs (Intel Xeon)."]}}